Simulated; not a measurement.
{"film": "amorphous In–Ga–Zn oxide (In:Ga:Zn = 3:1:2)", "defect": "one H in an oxygen vacancy", "series": "Single H atoms in oxygen vacancies in amorphous In–Ga–Zn oxide (In:Ga:Zn = 3:1:2), from site to site", "method": "Plane-wave PAW DFT in our DFT code, at the one k-point (¼, ¼, ¼) and at the film's own fixed lattice. r²SCAN found the structures, with the middle of a smooth cutoff at 330 eV in the searches and then at 540 eV. HSE06, DD-PBE0 and HISS are single points at those structures, at 510 eV. DD-PBE0 has 1/ε∞ = 0.26 of exact exchange, by the film's calculated ε∞, and HISS is a double range-separated hybrid. An even number of electrons was relaxed without spin, and then tested for a lower magnetic state in r²SCAN, but in the hybrids only at saddles with a narrow gap. \"HSE06, relaxed\" is no single point, but has each structure converged again in HSE06. At each charge DFT relaxed starting structures about the site, and for a full shell that stayed there a learned potential proposed more. The lowest form at the site was taken, which needn't be the lowest in the cell. Where hops were searched, it then settled, step by step, into any lower minimum that it reaches with its electrons kept, either over less than 0.2 eV or, if that minimum is no hop away, by a way no higher than its lowest hop. Values are for the settled form unless they say otherwise. Only forms with the H on metal were searched, and a hydroxyl beside trapped electrons may lie lower. Further electrons count as the defect's if a metal within 4.2 Å of the H has a good share of them, so their trap may be a new bond beside it. Some starts at −1 moved metals or an O by 1 to 3 Å to make room for one, and how fast such a form arises is unknown. The learned potential followed up only the first round of those starts, and only where that gave a new or lower form. A formation energy has the Fermi level at the conduction edge, counts O from ½O₂ and H from ½H₂ at rest, and has Kumagai and Oba's correction for a charge's images. A level (q/q′) is the Fermi level at which those charges tie. Levels are counted from the same method's conduction edge in the perfect cell, with its atoms at rest, so a negative one is in the gap and a positive one in the band. That edge is at Γ, from a 2×2×2 mesh. Electrons that spread over more than a quarter of the atoms are the band's, and give no value. Atoms' shares and charges, lengths and harmonic wavenumbers are r²SCAN's. A free energy adds the ideal gas and three modes for each atom that comes or goes, and no other change in the film's vibrations or edges. To see whether the glass itself had relaxed, each full shell's form was undone, with any missing O put back in the best of up to 25 holes. A form one hop away wasn't, and may include such a gain. It's the end of one of the lowest few hops, and others may end lower. In, Ga and Zn count as bonded to O within 2.65, 2.35 and 2.5 Å, and to H within 2.45, 2.2 and 2.25. A bond to O is broken or made if it passes that by 0.15 Å on both sides. Coordinates are in Å from the O, the vacant site, the H or the middle of two H.", "film's_making": "The film is modelled by 7 cubic, periodic and stoichiometric cells of 168 atoms, with no surface and no hydrogen of their own. A learned potential cooled each from a melt, at 10 K/ps from 1,900 to 700 K, at no pressure. 1 more of this film's cells was dropped for beginning to crystallise. r²SCAN relaxed the cells to zero pressure, though a cube keeps a shear stress of about 1 GPa, and aged them: it put a vacancy (neutral, and +2) or a proton at each O, or a hydride beside each metal atom, relaxed, undid that and relaxed again, and kept any form that was over 0.04 eV lower with no O–O or metal–metal bond. A wider search can still find lower ones. A sputtered or ALD film isn't made so, and its structure may differ.", "known_errors": "At 34 sites r²SCAN's search was repeated with twice the effort and another seed. Of their 60 forms, 49 kept their energy within 0.05 eV. Seven came out lower, by up to 0.4 eV (about 30% of r²SCAN's gap), and four higher, by up to 0.75. Forms in five compositions were relaxed again in cells eight times as large, in r²SCAN at the lower cutoff and with no new search. Some bare vacancies then gave their electrons to the band, and fell by 0.4 to 1.5 eV (30% of r²SCAN's gap or more), so the small cell can hold forms that a film wouldn't. They were all three neutral ones whose filled level lay within 0.3 eV of the conduction edge, three of 13 from there to 0.7, and seven of nine at +1 within 0.6, but none of 13 deeper forms. With electrons kept at the defect, 39 levels moved by 0.05 eV (root mean square; 4% of that gap), and 81 formation energies by 0.06, but 20 others, in which more than five atoms move over 0.5 Å, by 0.18 (15%). At the same structures, 16 r²SCAN levels differed in VASP by 0.04 eV, and 40 formation energies by 0.07 (root mean squares; 3 and 5% of the gap). From each method's conduction edge, 29 levels lay on average 0.57 eV higher in r²SCAN than in the RPA with G₀W₀'s edge, and 0.40 higher in HSE06 (19 and 14% of G₀W₀'s gap). DD-PBE0's and HISS's differed from the RPA's by 2 and 5% of it (root mean squares), though their gaps are 17% wider. Those tests were made before starts that rearrange the film were added at −1. With about twice the starts, that form's energy then stayed within 0.05 eV at 11 of 16 sites, fell at two, by up to 0.7 eV (about half of r²SCAN's gap), and rose at three, by up to 0.5. In cells eight times as large, 20 forms with two electrons trapped beside one H were relaxed again too. Five of the nine whose filled level lay over r²SCAN's conduction edge or within 0.3 eV of it gave them to the band, but none of 11 deeper ones. With their electrons kept, their levels moved by 0.05 eV (root mean square; 3% of r²SCAN's gap). ", "lab_check": "We found no measured thermodynamic level or formation energy of this defect in an amorphous film, so those and their trends with composition are unchecked. In crystalline ZnO, r²SCAN makes H on an O site a shallow donor, as is observed. Five of hydrogen's harmonic wavenumbers in crystalline ZnO and In₂O₃ were 5.3% from measured ones in r²SCAN (root mean square, with the stretches' anharmonicity taken out), which just misses our bar of 5%. This defect's two were 8% low and 5% high. HSE06's gap of amorphous InGaZnO₄ is 21% under measured ones, and DD-PBE0's and HISS's are 8 to 9% over.", "cell": {"atoms": "In36 Ga12 Zn24 O96", "side_Å": 13.01, "film's_density_g/cm³": 6.19}, "site": "cell 5, site 79 (InZn3), an O that was chosen at random, apart from its cell's others", "that_O_in_the_perfect_film": {"its_metals_(and_how_many_O_each_has)": "Zn at 1.97 Å (4 O), Zn at 1.99 Å (5 O), In at 2.09 Å (5 O), Zn at 2.17 Å (6 O)", "Bader_charge_e": -1.27, "electron's_potential_energy_over_the_mean_at_O_eV": 0.36, "atoms_within_3.5_Å_xyz": "O 0.00 0.00 0.00; Zn -0.58 -1.02 -1.59; Zn 0.21 -1.48 1.31; In -1.58 1.06 0.87; Zn 1.50 1.19 1.02; O -0.05 1.57 2.33; O -0.09 -2.76 -0.68; O 1.93 -0.63 2.06; O -1.51 -1.22 2.31; O 1.17 2.80 -0.10; O -1.87 0.22 -2.40; Zn 3.20 0.01 -1.14; O -1.81 2.91 -0.10; O -3.42 0.29 0.18"}, "cell's_gap_eV": {"r²SCAN": 1.22, "HSE06": 2.31, "DD-PBE0": 3.1, "HISS": 3.22, "HSE06, relaxed": 2.38}, "calculated_static_permittivity_in_the_correction": 13.9, "charges": [{"charge": "+1", "starting_structures": "25", "hydrogen_is": "H on metal", "hydrogen": [{"nearest_O_Å": 2.599, "its_metals": "In at 1.85 Å (4 O), Zn at 1.95 Å (4 O)", "Bader_charge_e": -0.45}], "from_the_chosen_site_Å": 0.33, "film's_change": {"furthest_move": "Zn by 0.52 Å", "move_over_0.5_Å": "1 Zn", "bonds_made": "1 Zn–O"}, "atoms_within_3.5_Å_xyz": "H 0.00 0.00 0.00; In -1.24 1.10 0.83; Zn 0.52 -1.41 1.25; Zn -0.62 -1.29 -1.79; O 0.26 -2.52 -0.57; Zn 2.00 1.50 1.19; O -1.18 -1.14 2.25; O 0.29 1.66 2.26; O -1.54 0.31 -2.40; O 2.18 -0.50 1.93; O -3.10 0.37 0.14; O 1.51 2.73 -0.25; O -1.47 2.96 -0.12", "H's_wavenumbers_cm⁻¹": [1363, 780, 644], "formation_energy_eV": {"r²SCAN": 2.51, "HSE06": 2.53, "DD-PBE0": 2.89, "HISS": 3.15, "HSE06, relaxed": 2.57}, "of_which_the_images'_correction_in_r²SCAN_eV": 0.1, "to_add_for_a_free_energy_eV": {"for its O, against 0.2 bar of O₂": {"100 °C": -0.39}, "for its H, against 0.05 bar of H₂": {"100 °C": 0.29}, "note": "Those two gases can't be in equilibrium together. In H₂, water sets a far lower potential for O, which wasn't calculated."}}, {"charge": "0", "starting_structures": "9, of which 6 gave electrons to the conduction band", "hydrogen_is": "H on metal", "hydrogen": [{"nearest_O_Å": 2.595, "its_metals": "In at 1.83 Å (4 O), Zn at 2.03 Å (4 O)", "Bader_charge_e": -0.45}], "trapped_electrons": {"of_the_highest_filled_level": "In with 4 O has 30% (and gains 0.47 e)"}, "from_the_chosen_site_Å": 0.33, "film's_change": {"furthest_move": "O by 1.60 Å", "move_over_0.5_Å": "1 O and 1 Zn", "bonds_broken": "1 In–O", "bonds_made": "1 In–O and 1 Zn–O"}, "trapped_electrons'_Kohn–Sham_level_eV": {"r²SCAN": 0.02, "HSE06": -0.44, "DD-PBE0": -1.15, "HISS": -0.91, "HSE06, relaxed": -0.52}, "formation_energy_eV": {"r²SCAN": 4.6, "HSE06": 4.5, "DD-PBE0": 4.53, "HISS": 4.87, "HSE06, relaxed": 4.5}}, {"charge": "−1", "starting_structures": "104, of which 78 gave electrons to the conduction band, 7 trapped their charge elsewhere in the film and 1 went to another place or bonding", "hydrogen_is": "H on metal", "hydrogen": [{"nearest_O_Å": 2.612, "its_metals": "In at 1.81 Å (4 O), Zn at 2.03 Å (4 O)", "Bader_charge_e": -0.45}], "trapped_electrons": {"of_the_highest_filled_level": "In with 4 O has 25% (and gains 0.77 e), In with 5 O has 12% (and gains 0.32 e)", "closest_of_those_metals": "In–In at 3.03 Å, against 3.73 in the perfect film"}, "from_the_chosen_site_Å": 0.32, "film's_change": {"furthest_move": "O by 1.81 Å", "move_over_0.5_Å": "3 O and 1 Zn", "bonds_broken": "2 In–O", "bonds_made": "1 In–O and 1 Zn–O"}, "atoms_within_3.5_Å_xyz": "H 0.00 0.00 0.00; In -1.23 1.07 0.81; Zn 0.43 -1.51 1.28; Zn -0.64 -1.40 -1.76; O 0.05 -2.58 -0.43; Zn 2.00 1.49 1.14; O 0.32 1.60 2.27; O -1.56 0.21 -2.36; O 2.13 -0.63 1.83; O -1.21 -1.22 2.32; O -3.08 0.27 0.18; O 1.45 2.76 -0.24; O -1.53 2.91 -0.15", "H's_wavenumbers_cm⁻¹": [1467, 704, 656], "trapped_electrons'_Kohn–Sham_level_eV": {"r²SCAN": -0.19, "HSE06": -0.75, "DD-PBE0": -1.47, "HISS": -1.23, "HSE06, relaxed": -0.83}, "formation_energy_eV": {"r²SCAN": 4.93, "HSE06": 4.57, "DD-PBE0": 4.26, "HISS": 4.63, "HSE06, relaxed": 4.54}, "of_which_the_images'_correction_in_r²SCAN_eV": 0.07, "to_add_for_a_free_energy_eV": {"for its O, against 0.2 bar of O₂": {"100 °C": -0.39}, "for its H, against 0.05 bar of H₂": {"100 °C": 0.29}, "note": "Those two gases can't be in equilibrium together. In H₂, water sets a far lower potential for O, which wasn't calculated."}}], "level_(+1/−1)_from_the_conduction_edge_eV": {"r²SCAN": 1.21, "HSE06": 1.02, "DD-PBE0": 0.69, "HISS": 0.74, "HSE06, relaxed": 0.99}, "stable_charge_at_the_conduction_edge,_before_any_hop": {"r²SCAN": "+1", "HSE06": "+1", "DD-PBE0": "+1", "HISS": "+1", "HSE06, relaxed": "+1"}, "those_methods_agree_on_it": true, "formation_energy_of_this_site's_vacancy_with_no_H,_before_any_settling_elsewhere,_by_charge_eV": {"+2": {"r²SCAN": 2.75, "HSE06": 3.03, "DD-PBE0": 3.74, "HISS": 4.17, "HSE06, relaxed": 3.08}, "0": {"r²SCAN": 3.31, "HSE06": 3.2, "DD-PBE0": 3.26, "HISS": 3.77, "HSE06, relaxed": 3.18}}, "energy_of_filling_it_from_H₂,_for_each_H,_with_electrons_at_the_conduction_edge_eV": {"from charge 0 to +1": {"r²SCAN": -0.8, "HSE06": -0.66, "DD-PBE0": -0.37, "HISS": -0.62, "HSE06, relaxed": -0.61}, "from charge +2 to +1": {"r²SCAN": -0.24, "HSE06": -0.5, "DD-PBE0": -0.86, "HISS": -1.01, "HSE06, relaxed": -0.52}}, "repeats": [{"method": "Exact exchange with RPA correlation in our DFT code, on r²SCAN's orbitals, with a screening cutoff of 200 eV and at the same k-point and structures. The program warns of so coarse a mesh, but in one InGaZnO₄ cell a 2×2×2 one moved a level and two barriers by under 0.01 eV (about 1% of a barrier). The gap and the edge are G₀W₀'s, on r²SCAN, with a 2×2×2 mesh and a screening cutoff of 100 eV, and the images' correction is r²SCAN's.", "cell's_gap_eV": 2.68, "level_(+1/−1)_from_the_conduction_edge_eV": 0.68}], "notes": ["At charge 0, in r²SCAN, HSE06 and relaxed HSE06, the highest filled level lies over the conduction edge or within 0.6 eV of it, so in a larger cell the band may take its electrons.", "At charge −1, in r²SCAN, the highest filled level lies over the conduction edge or within 0.3 eV of it, so in a larger cell the band may take its electrons."], "note_on_the_runs": "A run of rough relaxations has up to four, with the time of all and the steps of the longest.", "run_times": ["rough r²SCAN relaxations of a search, in our DFT code, 13 runs (168 atoms): 61 to 330 s each on 8 vCPUs (AMD EPYC).", "relaxations with a learned potential, and not DFT (168 atoms): 8 s on one shared H100.", "rough r²SCAN relaxations of a search, in our DFT code, 48 runs (168 atoms): 132 to 2,161 s each on 4 vCPUs (AMD EPYC, AMD EPYC 9755, Intel Xeon).", "r²SCAN relaxation and single point, in our DFT code, 6 runs (168 atoms): 176 to 806 s each on 8 vCPUs (AMD EPYC, AMD EPYC 9755).", "single points in HSE06, DD-PBE0, HISS, with the search for lower states, in our DFT code, 3 runs (168 atoms): 39 to 148 s each on one H100.", "HSE06 relaxation and single point, in our DFT code, 3 runs (168 atoms): 23 to 44 s each on one H100.", "single points in HSE06, DD-PBE0, HISS, with the search for lower states, in our DFT code, 2 runs (168 atoms): 47 to 59 s each on one H200.", "HSE06 relaxation and single point, in our DFT code, 2 runs (168 atoms): 25 to 27 s each on one H200.", "r²SCAN force constants by finite differences, in our DFT code, 3 runs (168 atoms): 238 to 292 s each on 8 vCPUs (AMD EPYC, AMD EPYC 9755).", "the molecule O₂ in each method, in our DFT code (2 atoms): 46 s on one H200.", "the molecule H₂ in each method, in our DFT code (2 atoms): 46 s on one H200.", "single point with r²SCAN, then GW, in our DFT code (168 atoms): 42 s on one H100.", "single point with r²SCAN, then the RPA, in our DFT code (168 atoms): 98 s on one H200.", "single point with r²SCAN, then the RPA, in our DFT code (168 atoms): 100 s on one H100.", "single points in r²SCAN, HSE06, DD-PBE0, HISS, with the search for lower states, in our DFT code (168 atoms): 123 s on one H200.", "single points in HSE06, with the search for lower states, in our DFT code (168 atoms): 37 s on one H200."]}